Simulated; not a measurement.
{"formula": "Na3FeO3", "space_group": "P2_1/c", "property": "phonon spectrum", "method": {"name": "harmonic phonons by finite displacements in r²SCAN+U", "program": "The DFT code for the forces and phonopy 4.13 for the interpolation, with our own scripts for the force constants and sums", "known_error": "In our tests of r²SCAN on magnetic insulators, mostly with a U, the highest optical frequency at Γ, without any longitudinal shift, was typically 1% from the measured one and at worst 35% (17 crystals), and the entropy, which lacks the spins' part, up to 22% too low (4)."}, "notes": ["The force constants are from frozen waves at 8 distinct wavevectors, on a superlattice that is at least 11 Å across.", "The LO–TO splitting is from Born charges and ε∞ found by perturbation theory with PBEsol+U, on the crystal as relaxed in PBEsol+U, with a U of 3.5 eV on Fe, so the longitudinal modes and the highest frequency are less sure than the rest.", "The sums over the modes are given whether or not the crystal survives to each temperature, and leave out anharmonicity, thermal expansion and the spins' part.", "An instability between the calculated wavevectors could be missed, as could a weak one to a uniform strain.", "The Debye temperature is that of a Debye spectrum with the same mean frequency, and can lie far from the usual one, which rests on the sound waves.", "The dispersion's lines are in the reciprocal axes of the conventional cell, and run from Γ up to the wave that doubles the primitive cell. A point with * is interpolated, which is least sure for the lowest branches, and can make a real mode imaginary. At ζ = 0 the longitudinal modes have their shift for that direction.", "Wavevectors q are in the reciprocal axes of the conventional cell.", "The remaining notes are on the crystal's structure and ground state.", "In our tests on oxides, the gap in r²SCAN with a U missed measured ones by 0.5 eV on average, and was about as often too wide as too narrow.", "r²SCAN+U can choose the wrong magnetic order, or give one to a crystal that really has none."], "structure": {"cell": {"a": 5.761, "b": 12.558, "c": 6.152, "beta": 121.88}, "sites": [["Na", "4e", 0.035, 0.0155, 0.2794], ["Na", "4e", 0.0559, 0.2209, 0.694], ["Na", "4e", 0.4292, 0.0955, 0.1413], ["Fe", "4e", 0.4166, 0.6642, 0.7427], ["O", "4e", 0.049, 0.6275, 0.5478], ["O", "4e", 0.3209, 0.0625, 0.6974], ["O", "4e", 0.4686, 0.7297, 0.0458]], "relaxed_in": "r²SCAN+U (U = 2.5 eV on Fe)", "starting_structure": "a measured one from the Crystallography Open Database"}, "values": {"has_imaginary_modes": false, "highest_frequency_cm-1": 709, "optical_frequencies_at_gamma_cm-1": [70, 77, 90, 93, 112, 119, 122, 124, 125, 130, 132, 137, 139, 154, 156, 159, 166, 169, 170, 176, 178, 182, 182, 191, 195, 198, 210, 211, 212, 213, 219, 227, 229, 230, 235, 236, 238, 246, 247, 248, 255, 257, 260, 268, 272, 272, 278, 280, 286, 286, 293, 296, 312, 324, 331, 334, 335, 347, 348, 348, 355, 363, 364, 365, 373, 374, 377, 382, 386, 574, 586, 586, 598, 604, 609, 612, 642, 646, 656, 703, 709], "frequencies_at_zone_boundary_cm-1": {"q = (0, 1/2, 0)": [40, 40, 46, 46, 75, 75, 102, 102, 118, 118, 124, 124, 132, 132, 136, 136, 151, 151, 166, 166, 171, 171, 177, 177, 191, 191, 198, 198, 202, 202, 214, 214, 215, 215, 225, 225, 232, 232, 240, 240, 245, 245, 251, 251, 257, 257, 268, 268, 278, 278, 288, 288, 294, 294, 304, 304, 330, 330, 332, 332, 348, 348, 357, 357, 369, 369, 371, 371, 380, 380, 385, 385, 586, 586, 600, 600, 611, 611, 643, 643, 655, 655, 709, 709], "q = (0, 0, 1/2)": [78, 78, 94, 94, 101, 101, 110, 110, 113, 113, 134, 134, 136, 136, 146, 146, 156, 156, 166, 166, 172, 172, 181, 181, 188, 188, 194, 194, 199, 199, 211, 211, 216, 216, 218, 218, 225, 225, 238, 238, 240, 240, 249, 249, 252, 252, 266, 266, 269, 269, 272, 272, 292, 292, 303, 303, 311, 311, 329, 329, 345, 345, 358, 358, 366, 366, 374, 374, 389, 389, 399, 399, 586, 586, 590, 590, 619, 619, 627, 627, 692, 692, 696, 696], "q = (1/2, 0, 0)": [79, 82, 87, 90, 110, 112, 122, 123, 131, 131, 132, 135, 136, 140, 149, 150, 151, 155, 156, 159, 162, 164, 174, 175, 176, 185, 190, 191, 192, 196, 202, 204, 205, 209, 216, 221, 223, 227, 229, 236, 239, 243, 246, 248, 256, 266, 273, 274, 275, 277, 277, 286, 288, 290, 302, 309, 318, 322, 328, 335, 342, 345, 346, 353, 361, 369, 372, 374, 375, 394, 394, 399, 568, 583, 587, 588, 616, 617, 652, 663, 665, 669, 704, 707], "q = (0, 1/2, 1/2)": [80, 80, 93, 93, 104, 104, 104, 104, 113, 113, 132, 132, 145, 145, 145, 145, 157, 157, 162, 162, 174, 174, 180, 180, 186, 186, 194, 194, 200, 200, 205, 205, 218, 218, 219, 219, 226, 226, 234, 234, 241, 241, 247, 247, 256, 256, 264, 264, 269, 269, 272, 272, 300, 300, 302, 302, 314, 314, 322, 322, 344, 344, 357, 357, 366, 366, 374, 374, 394, 394, 395, 395, 587, 587, 589, 589, 619, 619, 627, 627, 693, 693, 695, 695], "q = (1/2, 1/2, 0)": [84, 84, 91, 91, 111, 111, 116, 116, 131, 131, 134, 134, 141, 141, 147, 147, 154, 154, 157, 157, 166, 166, 171, 171, 183, 183, 188, 188, 195, 195, 201, 201, 209, 209, 214, 214, 225, 225, 232, 232, 238, 238, 250, 250, 268, 268, 271, 271, 278, 278, 281, 281, 288, 288, 307, 307, 317, 317, 330, 330, 344, 344, 354, 354, 365, 365, 367, 367, 388, 388, 397, 397, 574, 574, 588, 588, 617, 617, 658, 658, 666, 666, 706, 706], "q = (1/2, 0, 1/2)": [89, 89, 93, 93, 105, 105, 118, 118, 129, 129, 133, 133, 143, 143, 148, 148, 156, 156, 159, 159, 172, 172, 179, 179, 189, 189, 196, 196, 203, 203, 211, 211, 214, 214, 220, 220, 232, 232, 240, 240, 243, 243, 248, 248, 251, 251, 261, 261, 272, 272, 276, 276, 291, 291, 299, 299, 305, 305, 323, 323, 340, 340, 362, 362, 369, 369, 371, 371, 387, 387, 401, 401, 574, 574, 582, 582, 627, 627, 640, 640, 692, 692, 697, 697], "q = (1/2, 1/2, 1/2)": [93, 93, 102, 102, 106, 106, 110, 110, 122, 122, 130, 130, 146, 146, 148, 148, 157, 157, 164, 164, 164, 164, 184, 184, 194, 194, 194, 194, 198, 198, 207, 207, 220, 220, 223, 223, 230, 230, 234, 234, 242, 242, 243, 243, 258, 258, 261, 261, 275, 275, 278, 278, 295, 295, 298, 298, 305, 305, 318, 318, 339, 339, 362, 362, 370, 370, 372, 372, 392, 392, 397, 397, 575, 575, 582, 582, 627, 627, 640, 640, 694, 694, 694, 694]}, "dispersion_cm-1": {"(ζ, 0, 0)": {"ζ = 0": [0, 0, 0, 70, 77, 90, 93, 112, 119, 122, 124, 127, 130, 132, 137, 139, 156, 159, 159, 165, 169, 171, 176, 179, 182, 182, 191, 197, 198, 211, 211, 212, 213, 219, 227, 229, 230, 235, 235, 241, 247, 248, 255, 257, 260, 260, 272, 272, 276, 278, 286, 286, 293, 296, 296, 312, 325, 331, 334, 335, 347, 348, 355, 356, 363, 364, 365, 373, 374, 377, 386, 391, 574, 586, 588, 598, 609, 612, 642, 646, 655, 689, 703, 709], "ζ = 1/4*": [42, 57, 81, 89, 90, 92, 101, 111, 113, 124, 133, 134, 135, 141, 143, 146, 146, 157, 160, 165, 168, 168, 172, 182, 184, 188, 191, 195, 196, 197, 198, 205, 206, 213, 218, 223, 227, 233, 236, 241, 244, 252, 252, 256, 264, 266, 269, 271, 277, 280, 280, 287, 290, 293, 296, 311, 323, 324, 328, 337, 339, 346, 350, 352, 358, 362, 370, 375, 380, 385, 392, 399, 576, 581, 586, 588, 612, 614, 650, 651, 660, 683, 703, 709], "ζ = 1/2": [79, 82, 87, 90, 110, 112, 122, 123, 131, 131, 132, 135, 136, 140, 149, 150, 151, 155, 156, 159, 162, 164, 174, 175, 176, 185, 190, 191, 192, 196, 202, 204, 205, 209, 216, 221, 223, 227, 229, 236, 239, 243, 246, 248, 256, 266, 273, 274, 275, 277, 277, 286, 288, 290, 302, 309, 318, 322, 328, 335, 342, 345, 346, 353, 361, 369, 372, 374, 375, 394, 394, 399, 568, 583, 587, 588, 616, 617, 652, 663, 665, 669, 704, 707]}, "(0, ζ, 0)": {"ζ = 0": [0, 0, 0, 70, 77, 90, 94, 112, 119, 122, 125, 125, 130, 132, 137, 139, 154, 156, 161, 169, 170, 170, 176, 178, 182, 182, 191, 195, 198, 210, 212, 213, 214, 225, 227, 229, 230, 235, 236, 238, 246, 247, 248, 255, 257, 260, 268, 272, 277, 278, 280, 286, 290, 296, 298, 312, 324, 331, 334, 342, 347, 348, 355, 363, 363, 364, 373, 374, 374, 381, 382, 386, 586, 586, 598, 604, 609, 612, 642, 646, 648, 656, 705, 709], "ζ = 1/4*": [20, 24, 38, 60, 65, 93, 106, 106, 114, 114, 123, 128, 131, 134, 135, 140, 144, 163, 163, 164, 170, 171, 177, 181, 183, 190, 191, 196, 198, 209, 209, 212, 216, 222, 227, 228, 231, 232, 238, 240, 243, 247, 249, 253, 255, 262, 268, 269, 275, 280, 282, 289, 295, 295, 297, 310, 326, 331, 333, 338, 348, 348, 355, 360, 365, 368, 372, 373, 377, 381, 382, 386, 586, 586, 598, 603, 610, 611, 642, 644, 651, 657, 706, 709], "ζ = 1/2": [40, 40, 46, 46, 75, 75, 102, 102, 118, 118, 124, 124, 132, 132, 136, 136, 151, 151, 166, 166, 171, 171, 177, 177, 191, 191, 198, 198, 202, 202, 214, 214, 215, 215, 225, 225, 232, 232, 240, 240, 245, 245, 251, 251, 257, 257, 268, 268, 278, 278, 288, 288, 294, 294, 304, 304, 330, 330, 332, 332, 348, 348, 357, 357, 369, 369, 371, 371, 380, 380, 385, 385, 586, 586, 600, 600, 611, 611, 643, 643, 655, 655, 709, 709]}, "(0, 0, ζ)": {"ζ = 0": [0, 0, 0, 70, 77, 90, 93, 112, 120, 122, 124, 126, 130, 132, 137, 139, 154, 156, 159, 165, 169, 171, 176, 179, 182, 182, 191, 198, 205, 211, 211, 212, 213, 219, 227, 229, 230, 235, 235, 239, 247, 248, 248, 255, 257, 260, 268, 272, 272, 278, 284, 286, 286, 293, 296, 312, 331, 332, 334, 335, 347, 348, 349, 355, 364, 365, 373, 374, 377, 380, 386, 397, 574, 586, 598, 603, 609, 612, 642, 646, 650, 672, 703, 709], "ζ = 1/4*": [50, 51, 73, 85, 90, 95, 97, 113, 120, 121, 128, 130, 132, 136, 140, 148, 155, 156, 161, 167, 170, 174, 175, 180, 184, 187, 193, 193, 195, 199, 200, 205, 216, 221, 223, 226, 229, 229, 237, 239, 245, 248, 248, 250, 261, 263, 264, 266, 271, 276, 276, 284, 289, 297, 297, 307, 311, 324, 330, 337, 341, 345, 352, 358, 362, 369, 374, 375, 382, 387, 393, 399, 579, 582, 596, 600, 613, 615, 633, 634, 671, 683, 702, 703], "ζ = 1/2": [78, 78, 94, 94, 101, 101, 110, 110, 113, 113, 134, 134, 136, 136, 146, 146, 156, 156, 166, 166, 172, 172, 181, 181, 188, 188, 194, 194, 199, 199, 211, 211, 216, 216, 218, 218, 225, 225, 238, 238, 240, 240, 249, 249, 252, 252, 266, 266, 269, 269, 272, 272, 292, 292, 303, 303, 311, 311, 329, 329, 345, 345, 358, 358, 366, 366, 374, 374, 389, 389, 399, 399, 586, 586, 590, 590, 619, 619, 627, 627, 692, 692, 696, 696]}}, "density_of_states": {"bin_width_cm-1": 40, "percent_of_modes": [0, 2, 8, 12, 13, 13, 13, 8, 8, 9, 0, 0, 0, 0, 4, 4, 3, 3]}, "mean_frequency_cm-1": 288, "mean_frequency_by_element_cm-1": {"Na": 204, "Fe": 275, "O": 376}, "debye_temperature_of_the_mean_frequency_K": 552, "widest_gap_cm-1": 165, "branch_groups": [{"branches": 72, "range_cm-1": [0, 402], "kinetic_energy_percent": {"Na": 50, "O": 36, "Fe": 14}}, {"branches": 12, "range_cm-1": [567, 709], "kinetic_energy_percent": {"O": 85, "Fe": 15}}], "zero_point_energy_meV_per_atom": 53.5, "vibrational_free_energy_meV_per_atom": {"50 K": 53, "100 K": 52, "200 K": 41, "298 K": 21, "600 K": -78, "1000 K": -266}, "vibrational_entropy_J_per_K_mol_atoms": {"50 K": 1.2, "100 K": 5.6, "200 K": 15.3, "298 K": 23.0, "600 K": 38.7, "1000 K": 51.1}, "isochoric_heat_capacity_J_per_K_mol_atoms": {"50 K": 3.2, "100 K": 10.0, "200 K": 17.6, "298 K": 20.8, "600 K": 23.7, "1000 K": 24.5}, "isochoric_specific_heat_at_298_K_J_per_g_K": 0.843, "mean_on_site_force_constant_N_per_m": {"Na": 64, "Fe": 345, "O": 165}, "rms_displacement_along_one_axis_at_298_K_Å": {"Na": 0.115, "Fe": 0.079, "O": 0.101}, "rms_displacement_along_one_axis_at_0_K_Å": {"Na": 0.065, "Fe": 0.041, "O": 0.062}, "rms_displacement_by_axis_at_298_K_Å": {"Na": {"a": 0.114, "b": 0.117, "c": 0.112}, "Fe": {"a": 0.077, "b": 0.084, "c": 0.075}, "O": {"a": 0.101, "b": 0.105, "c": 0.098}}}, "ground_state": {"method": "r²SCAN+U", "program": "dft", "energy_above_hull_meV_per_atom": 0, "magnetic_order": "antiferromagnetic"}, "notes_on_the_results": {"notes": ["The optical frequencies at Γ are without the shift of the longitudinal modes, which takes none above the highest.", "The zone's boundary is listed only where a wave doubles the cell. The softest mode there has 39% of its kinetic energy on Na, 33% on Fe and 28% on O.", "The forces are those of its calculated antiferromagnetic order at 0 K."]}, "run_times": {"this_property": ["r²SCAN+U single point, 191 runs (spin-polarised): from 23 s (56 atoms, 32 k-points) to 4.4 min (112 atoms, 16 k-points) on 16 vCPUs, summing to 4.9 h.", "PBEsol+U single point, 2 runs (56 atoms, spin-polarised): 28 s (48 k-points) and 30 s (12 k-points) on 16 vCPUs (Intel Xeon).", "PBEsol+U relaxation (56 atoms, 12 k-points, spin-polarised, 5 steps): 37 s on 16 vCPUs (Intel Xeon).", "PBEsol+U single point with band energies, 3 runs (56 atoms, 48 k-points, spin-polarised): from 27 s (bands at 21 k-points) to 58 s (bands at 10 k-points) on 16 vCPUs, summing to 2.2 min.", "PBEsol+U DFPT permittivity and Born charges with their ground state (56 atoms, 24 k-points, further k-points of its own for the field's response, spin-polarised): 5.2 min on 16 vCPUs (Intel Xeon).", "phonopy, phonon spectrum and thermal properties from given force constants (28 atoms): 8 s on 4 vCPUs (AMD EPYC).", "phonopy, phonon density of states from given force constants (28 atoms): 3 s on 4 vCPUs (AMD EPYC).", "phonopy, phonon dispersion from given force constants (28 atoms): 2 s on 4 vCPUs (AMD EPYC).", "Together these used 81 vCPU-hours."]}}